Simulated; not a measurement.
{"formula": "RbB3N2H12", "space_group": "P2_1/c", "property": "effective masses", "method": {"name": "r²SCAN without spin–orbit coupling or phonons, as the bare bands' conductivity masses, averaged over each edge's carriers at 300 K", "program": "The DFT code and BoltzTraP2 26.3.1", "known_error": "We have no test on bands as narrow as its holes', whose masses depend strongly on the functional, and whose real carriers often hop as small polarons, while in our tests the electrons' masses of 12 semiconductors were 8% off HSE06's."}, "notes": ["A carrier's mass is the harmonic mean over directions.", "The distance to the next band is the least at one k-point, among the states within 0.1 eV of the edge.", "A density-of-states mass gives the effective density of states at 300 K, and can lie under the conductivity mass where a band isn't parabolic.", "Values are capped at 50 mₑ. A heavier mass is only rough, and the interpolation's noise can make it far too light.", "Coordinates of k are in the reciprocal axes of the conventional cell.", "The remaining notes are on the crystal's structure and ground state.", "The gap in r²SCAN is typically 20 to 30% too narrow, by our tests."], "structure": {"cell": {"a": 7.462, "b": 4.741, "c": 19.362, "beta": 96.93}, "sites": [["Rb", "4e", 0.0218, 0.1344, 0.1306], ["B", "4e", 0.2495, 0.1423, 0.3088], ["B", "4e", 0.2825, 0.6408, 0.5123], ["B", "4e", 0.398, 0.7051, 0.142], ["N", "4e", 0.427, 0.693, 0.0637], ["N", "4e", 0.4507, 0.0262, 0.3141], ["H", "4e", 0.1334, 0.7406, 0.5164], ["H", "4e", 0.1495, -0.0186, 0.2731], ["H", "4e", 0.2458, 0.1233, 0.7825], ["H", "4e", 0.2051, 0.3463, 0.8674], ["H", "4e", 0.2497, 0.6102, 0.149], ["H", "4e", 0.3212, 0.6639, 0.4529], ["H", "4e", 0.2859, 0.1083, 0.0292], ["H", "4e", 0.4094, 0.5504, 0.6618], ["H", "4e", 0.4265, 0.4869, 0.0487], ["H", "4e", 0.4541, 0.6752, 0.8329], ["H", "4e", 0.4477, 0.2316, 0.9423], ["H", "4e", 0.4852, 0.0034, 0.265]], "relaxed_in": "r²SCAN", "starting_structure": "a measured one from the Crystallography Open Database"}, "values": {"electron_mass_mₑ": 2.0, "electron_masses_by_direction_mₑ": {"along b": 1.5, "at 6° from a": 1.5, "at 6° from the normal to the ab plane": 4.4}, "electron_density_of_states_mass_mₑ": 2.0, "effective_density_of_conduction_states_at_300_K_per_cm3": 7.1e+19, "conduction_bottom_at": "zone-boundary point k = (0.5, 0, 0)", "distance_to_the_next_conduction_band_eV": 0.0, "hole_mass_mₑ": 15, "hole_masses_by_direction_mₑ": {"along b": 7.4, "at 14° from the normal to the bc plane": 21, "at 14° from c": "over 50"}, "hole_density_of_states_mass_mₑ": 11, "effective_density_of_valence_states_at_300_K_per_cm3": 8.7e+20, "valence_top_at": "near k = (0.24, 0, −0.57)", "distance_to_the_next_valence_band_eV": 0.0}, "ground_state": {"method": "r²SCAN", "program": "dft", "energy_above_hull_meV_per_atom": 44, "magnetic_order": "none"}, "notes_on_the_results": {"notes": ["Holes, whose edge lies at a point near k = (0.24, 0, −0.57): 7.41 mₑ along b, 21.2 at 14° from the normal to the bc plane and 53 at 14° from c, with a harmonic mean of 14.9. Their density-of-states mass, with all bands and valleys, is 10.6 mₑ. At the edge's own wavevector, the next band lies 0.04 eV lower. Among the states within 0.1 eV of the edge, that vertical distance falls to zero."]}, "run_times": {"this_property": ["r²SCAN single point with band energies, 7 runs (72 atoms, 18 k-points): from 10 s (bands at 1 k-point) to 1.8 min (bands at 320 k-points) on 16 vCPUs, summing to 5.1 min.", "BoltzTraP2, band interpolation and Boltzmann transport (72 atoms, 17 bands, 474 irreducible k-points): 19 s on 4 vCPUs (AMD EPYC).", "Together these used 82 vCPU-minutes."]}}